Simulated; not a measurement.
{"formula": "CoNiGe", "space_group": "Pnma", "property": "magnetic moments under pressure", "method": {"name": "r²SCAN, from cells of slightly less and more volume with the shape and atoms relaxed, at 0 K", "program": "dft", "known_error": "In our tests of r²SCAN on three strongly magnetic metals, the net moment's fall with pressure was within 12% of the measured one in two of them, but three times too small in YFe₂, and in 29 crystals whose d ln m/d ln V was 1 or more, another meta-GGA found no magnetic order in half, and typically differed by a factor of two in the rest."}, "notes": ["The remaining notes are on the crystal's structure and ground state.", "r²SCAN puts the magnetic metals Cr, Fe and Co too low in energy beside many of their compounds, so one that has been made can seem unstable, most of all where that element is among its competing phases.", "r²SCAN can give a metal moments that are too large, or that the real one lacks, and can choose the wrong order."], "caution": "The crystal's structure or ground state is in some doubt; see the notes after the results.", "values": {"log_moment_slope_with_log_volume": 2.59, "hydrostatic_bulk_modulus_GPa": 181}, "structure": {"cell": {"a": 4.99, "b": 3.828, "c": 7.216}, "sites": [["Co", "4c", 0.182, 0.25, 0.0652], ["Ni", "4c", 0.0358, 0.25, 0.7196], ["Ge", "4c", 0.209, 0.25, 0.3944]], "relaxed_in": "r²SCAN", "starting_structure": "a calculated one from the Alexandria database"}, "ground_state": {"method": "r²SCAN", "program": "dft", "energy_above_hull_meV_per_atom": 68, "magnetic_order": "antiferromagnetic"}, "notes_on_the_results": {"notes": ["With 2% less and more volume (steps of 0.02 in ln V), and the shape and atoms relaxed, in the same magnetic order, the pressure changes by +3.80 and −3.44 GPa, which is a bulk modulus of 181 GPa. Each 1% of volume changes a by 0.39%, b by 0.29% and c by 0.32%.", "The integral of the spin density's size, which is 0.48 μB per atom, changes by −5.35% when squeezed and by +5.03% when stretched, so d ln m/d ln V is 2.59.", "The remaining notes are on the crystal's structure and ground state.", "Learned potentials relaxed some other structures of this formula and put them higher, and DFT didn't calculate them, so one may still be lower.", "In its magnetic order, a distortion strains the crystal by up to 0.3% and shifts atoms by up to 0.01 Å, which is averaged out in the structure that is given."]}, "run_times": {"this_property": ["r²SCAN relaxation in a fixed cell, 9 runs (24 atoms, 352 k-points, spin-polarised): from 93 s (2 steps) to 3.6 min (4 steps) on 16 vCPUs (Intel Xeon), summing to 20 min."]}}